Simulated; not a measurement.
{"material": "amorphous SiO₂/largely crystalline HfO₂ with an oxide layer of 75% In and 25% Ho", "family": "dipole layers between amorphous silica and largely crystalline hafnia", "design": {"dopant": "Ho", "codopant": "In", "share": 75}, "added_cations_1e14_per_cm2": {"Ho": 1.81, "In": 5.44}, "method": "Learned potentials made this structure. NEP89 quenched the two films, and PET-MAD relaxed them, and then, with every mass set to 25 u, melted the middle of the stack at 5000 K, held it at 3200 K for 4.5 ps, cooled it to 1400 K in 9 ps and then to 100 K, and relaxed it. r²SCAN in our DFT code at 500 eV (PAW, Γ point, dipole correction) then relaxed it for up to 12 steps, towards 0.12 eV/Å. Atoms tagged 0 stayed where the potentials put them, and those tagged 2 moved as one body. The undoped stacks' and crystalline oxides' values were calculated beforehand in our DFT code, with the same PAW files. A threshold shift is the vacuum step of a blank, which is the same stack with a layer of HfO₂, less this stack's. The learned potential is poor for open 4f shells, so it melted Y in place of Ho, and only the DFT relaxation tells the two apart. There Ho is trivalent, with its 4f electrons held in the core, so their levels are left out of the gap.", "check_against_measurements": "This method missed its check: for six elements, differences between mean shifts were 0.32 V off, where 0.25 was allowed and predicting no change gives 0.44. That supports a large change's direction, and not its size. The other quantities are unchecked. No measured shift was compared for Ho. No measured shift was compared for In.", "limits": "There is no silicon channel, gate metal or fixed charge, and the layer was put at the interface by hand. The potentials have no explicit long-range electrostatics. PET-MAD's energies favour large dipoles more than r²SCAN's do, so it probably exaggerates differences between layers. The slab's free faces can set its gap. The melt's height is fixed by an assumed volume for each oxide, which the added thickness mostly repeats.", "note": "This is one small glass. Its step scatters from glass to glass by 0.6 to 1.2 V, depending on the layer, so only the mean of many is a prediction. A state's shares are as our DFT code divides it among the atoms, and another division would give other shares.", "caution": "Some of these results are doubtful; see the notes after them.", "zero_of_the_shifts": "The blank only adds HfO₂ to HfO₂, which should shift nothing, yet its vacuum step lies 0.26 ± 0.05 V from that of the stack with no layer, for an unknown cause. So the zero of these shifts is unsure by about that much, and those from the blank were mostly more negative than the measured ones. This layer's mean shift is negative from the blank and positive from the stack with no layer, so the calculation doesn't show which way it moves a threshold.", "threshold_shift_of_all_cells_V": {"mean": -0.193, "standard_error": 0.067, "cells": 126, "mean_from_the_stack_with_no_layer": 0.059}, "r2SCAN": {"vacuum_step_hafnia_less_silica_eV": -0.977, "slab_gap_eV": 3.076, "highest_filled_state_shares": {"O": 0.96, "Si": 0.02, "Hf": 0.02, "In": 0.01, "Ho": 0.0}, "lowest_empty_state_shares": {"O": 0.58, "Si": 0.04, "Hf": 0.05, "In": 0.32, "Ho": 0.01}, "threshold_shift_V": -0.05, "largest_force_left_eV_per_angstrom": 0.314, "dopants": {"Ho": {"effective_coordination_number": 5.67, "oxygen_bond_angstrom": 2.233, "share_of_its_oxygens_on_Si": 0.33, "share_of_its_oxygens_on_Hf": 0.75}, "In": {"effective_coordination_number": 4.59, "oxygen_bond_angstrom": 2.117, "share_of_its_oxygens_on_Si": 0.55, "share_of_its_oxygens_on_Hf": 0.5}}, "Si_O_Si_bridges": 40, "oxygens_on_one_Si": 16, "O_O_bonds": 0}, "structure_from_the_learned_potentials": {"cell_angstrom": [10.5, 10.5, 29.0], "elements": "O Si O Si O O O O O O Si O Si O O O O Si O Si O O O Si O O Si O O O O Si Si Si O O Si O Si O O O O O O O Si Si Si O Si O Si Si O Si O O O O Si O Si Si O O O O O O Si O O Hf O O O O O O O Hf O O Hf O O Hf Hf Hf Hf O O O O O Hf O O O O O Hf O Hf Hf Hf O Hf O Hf Hf O O O Hf O Hf Hf O O O O Hf O O O O O O Hf O O Hf O O Hf O O Hf Hf O O O O O In O O In O Ho In In O O O O O O In Ho O In", "tags": "10001100010110110101101110011001111100011100111000100111100001000000010011211212221112221112221121211221212112211211211221221222211222112112221111111111111111111111", "positions_angstrom": [[1.22, 3.115, 10.294], [8.499, 0.38, 6.513], [6.005, 5.307, 8.106], [9.253, 5.872, 7.048], [6.981, 3.544, 9.936], [4.47, 4.167, 10.016], [2.183, 1.842, 8.294], [8.112, 10.235, 7.957], [0.698, 2.908, 6.374], [6.2, 9.123, 9.585], [9.8, 2.844, 7.221], [5.954, 7.243, 11.31], [0.972, 1.804, 9.36], [5.594, 0.103, 7.487], [8.063, 1.943, 11.922], [6.9, 9.472, 12.362], [1.512, 9.627, 7.963], [6.833, 8.567, 10.975], [10.091, 1.973, 8.557], [9.164, 6.906, 9.982], [8.541, 5.618, 10.789], [7.318, 10.379, 5.501], [6.688, 1.04, 9.797], [4.546, 3.81, 11.611], [1.752, 9.366, 12.227], [7.854, 5.862, 6.216], [1.434, 7.113, 6.199], [10.046, 10.27, 12.706], [2.837, 8.476, 9.93], [1.994, 0.681, 5.934], [9.397, 4.352, 7.587], [2.973, 10.192, 16.03], [0.878, 0.221, 11.916], [1.51, 3.183, 11.855], [6.234, 0.747, 14.54], [4.257, 9.662, 11.977], [5.011, 2.874, 6.298], [5.503, 6.865, 5.998], [4.252, 7.87, 6.006], [8.349, 8.212, 10.541], [3.44, 7.198, 12.186], [0.842, 0.509, 10.328], [9.069, 6.907, 8.312], [4.816, 9.271, 5.29], [0.06, 6.946, 10.851], [5.491, 3.378, 15.148], [4.986, 6.715, 12.482], [2.5, 8.381, 8.354], [2.096, 2.129, 6.69], [8.59, 2.023, 6.491], [3.086, 8.667, 11.52], [5.71, 4.23, 5.717], [5.738, 3.947, 8.982], [6.33, 2.031, 15.58], [0.562, 4.206, 12.641], [6.878, 2.215, 10.886], [3.057, 3.547, 12.251], [1.685, 7.072, 7.819], [0.053, 6.23, 6.08], [9.991, 10.393, 6.207], [1.025, 9.971, 6.433], [5.522, 7.23, 13.934], [6.66, 10.376, 8.669], [6.28, 5.552, 6.505], [3.852, 8.416, 7.473], [5.303, 1.534, 5.416], [3.381, 3.003, 6.264], [5.571, 2.79, 7.843], [1.128, 8.597, 5.604], [1.401, 1.673, 12.534], [5.718, 0.02, 5.864], [2.946, 6.941, 5.513], [2.848, 0.142, 17.624], [8.119, 9.036, 18.564], [6.438, 9.158, 21.89], [8.3, 5.11, 19.953], [1.142, 5.13, 19.994], [6.435, 3.911, 21.891], [7.944, 2.282, 15.588], [8.188, 3.585, 23.702], [8.187, 8.836, 23.703], [4.685, 5.025, 22.185], [3.238, 0.794, 14.91], [1.16, 0.006, 19.983], [9.923, 1.342, 19.525], [9.936, 9.159, 21.886], [1.194, 1.143, 23.65], [8.186, 10.274, 22.177], [9.773, 5.752, 12.351], [2.989, 1.171, 19.489], [8.304, 4.042, 18.165], [9.939, 1.184, 21.696], [4.688, 1.143, 23.649], [2.934, 3.912, 21.892], [5.834, 2.054, 17.152], [8.91, 10.035, 15.088], [4.688, 10.273, 22.178], [4.458, 2.518, 19.137], [1.184, 3.583, 23.71], [1.138, 7.655, 19.838], [6.432, 7.649, 18.127], [6.437, 6.435, 21.7], [2.936, 7.689, 23.281], [8.336, 5.312, 13.745], [2.936, 2.436, 23.277], [4.598, 3.833, 17.362], [9.937, 2.438, 23.278], [4.667, 0.069, 20.032], [9.45, 1.152, 16.262], [1.182, 8.836, 23.704], [1.186, 5.023, 22.184], [9.965, 6.58, 19.569], [7.982, 2.34, 19.336], [2.939, 1.189, 21.689], [8.354, 10.391, 20.075], [1.264, 3.952, 17.917], [4.682, 3.583, 23.705], [6.546, 6.263, 19.59], [2.78, 6.394, 19.615], [9.94, 3.908, 21.891], [8.179, 1.146, 23.647], [2.998, 5.001, 18.166], [1.193, 6.395, 23.653], [1.185, 10.275, 22.176], [0.891, 4.354, 15.86], [2.941, 6.439, 21.697], [2.935, 9.163, 21.895], [9.936, 6.435, 21.7], [8.188, 6.395, 23.655], [10.352, 7.002, 14.036], [6.215, 1.24, 19.217], [6.435, 1.185, 21.691], [4.688, 8.832, 23.703], [6.437, 7.687, 23.282], [2.836, 2.935, 16.832], [9.862, 2.651, 17.732], [9.937, 7.691, 23.279], [6.325, 4.575, 18.397], [4.674, 5.769, 20.106], [6.434, 2.438, 23.275], [8.188, 5.025, 22.182], [4.687, 6.392, 23.659], [9.801, 0.024, 17.949], [4.915, 5.621, 16.246], [10.05, 5.219, 18.004], [1.32, 2.42, 19.291], [8.09, 0.435, 13.291], [7.956, 5.1, 16.415], [5.484, 2.503, 11.768], [4.72, 7.531, 16.938], [4.265, 9.154, 15.732], [1.191, 9.068, 18.22], [0.123, 9.007, 14.363], [5.141, 9.603, 13.812], [0.471, 1.499, 15.233], [6.794, 10.373, 17.943], [9.759, 7.926, 17.957], [8.164, 7.611, 19.978], [1.574, 9.291, 15.856], [5.093, 5.074, 12.512], [6.497, 5.289, 14.831], [2.119, 2.698, 14.818], [3.139, 7.798, 18.209], [9.742, 5.488, 15.478]]}, "structure_after_r2SCAN": {"cell_angstrom": [10.5, 10.5, 29.0], "elements": "O Si O Si O O O O O O Si O Si O O O O Si O Si O O O Si O O Si O O O O Si Si Si O O Si O Si O O O O O O O Si Si Si O Si O Si Si O Si O O O O Si O Si Si O O O O O O Si O O Hf O O O O O O O Hf O O Hf O O Hf Hf Hf Hf O O O O O Hf O O O O O Hf O Hf Hf Hf O Hf O Hf Hf O O O Hf O Hf Hf O O O O Hf O O O O O O Hf O O Hf O O Hf O O Hf Hf O O O O O In O O In O Ho In In O O O O O O In Ho O In", "tags": "10001100010110110101101110011001111100011100111000100111100001000000010011211212221112221112221121211221212112211211211221221222211222112112221111111111111111111111", "positions_angstrom": [[1.219, 3.102, 10.245], [8.499, 0.38, 6.513], [6.005, 5.307, 8.106], [9.253, 5.872, 7.048], [7.0, 3.543, 9.904], [4.466, 4.111, 9.997], [2.183, 1.842, 8.294], [8.112, 10.235, 7.957], [0.698, 2.908, 6.374], [6.214, 9.061, 9.495], [9.8, 2.844, 7.221], [5.965, 7.184, 11.263], [0.975, 1.79, 9.325], [5.594, 0.103, 7.487], [8.167, 1.966, 11.819], [6.816, 9.476, 12.218], [1.512, 9.627, 7.963], [6.824, 8.5, 10.885], [10.091, 1.973, 8.557], [9.205, 6.88, 9.977], [8.605, 5.559, 10.723], [7.318, 10.379, 5.501], [6.687, 1.011, 9.81], [4.578, 3.75, 11.584], [1.823, 9.324, 12.208], [7.854, 5.862, 6.216], [1.434, 7.113, 6.199], [10.059, 10.129, 12.386], [2.825, 8.363, 9.921], [1.994, 0.681, 5.934], [9.397, 4.352, 7.587], [3.092, 10.083, 15.636], [0.943, 0.141, 11.769], [1.563, 3.104, 11.786], [6.512, 0.846, 14.272], [4.249, 9.809, 11.659], [5.011, 2.874, 6.298], [5.503, 6.865, 5.998], [4.252, 7.87, 6.006], [8.362, 8.174, 10.534], [3.579, 7.304, 12.284], [0.941, 0.438, 10.2], [9.069, 6.907, 8.312], [4.816, 9.271, 5.29], [0.103, 6.938, 10.821], [5.62, 3.307, 14.998], [5.087, 6.668, 12.511], [2.5, 8.381, 8.354], [2.096, 2.129, 6.69], [8.59, 2.023, 6.491], [3.156, 8.659, 11.466], [5.71, 4.23, 5.717], [5.738, 3.947, 8.982], [6.425, 1.974, 15.435], [0.661, 4.107, 12.617], [6.934, 2.219, 10.844], [3.111, 3.392, 12.21], [1.685, 7.072, 7.819], [0.053, 6.23, 6.08], [9.991, 10.393, 6.207], [1.025, 9.971, 6.433], [5.736, 7.004, 13.943], [6.66, 10.376, 8.669], [6.28, 5.552, 6.505], [3.852, 8.416, 7.473], [5.303, 1.534, 5.416], [3.381, 3.003, 6.264], [5.571, 2.79, 7.843], [1.128, 8.597, 5.604], [1.412, 1.581, 12.41], [5.718, 0.02, 5.864], [2.946, 6.941, 5.513], [2.949, -0.035, 17.214], [8.301, 8.763, 18.009], [6.615, 8.836, 21.391], [8.441, 4.834, 19.498], [1.319, 4.886, 19.539], [6.612, 3.589, 21.392], [7.972, 2.371, 15.834], [8.365, 3.263, 23.203], [8.364, 8.515, 23.204], [4.862, 4.704, 21.686], [3.326, 0.719, 14.5], [1.336, -0.304, 19.511], [10.116, 1.03, 19.123], [10.113, 8.837, 21.388], [1.371, 0.821, 23.151], [8.363, 9.952, 21.678], [9.843, 5.628, 12.296], [3.163, 0.96, 19.062], [8.445, 3.699, 17.702], [10.116, 0.863, 21.197], [4.865, 0.821, 23.15], [3.111, 3.59, 21.393], [5.663, 1.694, 16.825], [8.945, 9.838, 14.772], [4.865, 9.951, 21.679], [4.581, 2.337, 18.876], [1.362, 3.261, 23.211], [1.265, 7.404, 19.334], [6.564, 7.516, 17.68], [6.614, 6.114, 21.201], [3.113, 7.367, 22.783], [8.466, 5.169, 13.635], [3.113, 2.114, 22.778], [4.668, 3.658, 17.09], [10.114, 2.117, 22.779], [4.865, -0.217, 19.501], [9.402, 0.897, 16.012], [1.359, 8.514, 23.205], [1.364, 4.702, 21.686], [10.106, 6.314, 19.119], [8.157, 2.037, 18.953], [3.116, 0.867, 21.191], [8.526, 10.049, 19.585], [1.383, 3.687, 17.662], [4.859, 3.261, 23.207], [6.72, 5.992, 19.049], [2.96, 6.217, 19.125], [10.117, 3.586, 21.392], [8.357, 0.824, 23.148], [3.073, 4.808, 17.734], [1.37, 6.074, 23.155], [1.362, 9.953, 21.678], [0.966, 4.241, 15.599], [3.118, 6.117, 21.198], [3.112, 8.842, 21.396], [10.113, 6.113, 21.201], [8.366, 6.073, 23.156], [10.468, 6.932, 13.869], [6.379, 0.988, 18.769], [6.612, 0.864, 21.192], [4.865, 8.511, 23.204], [6.615, 7.365, 22.783], [2.873, 2.665, 16.554], [10.096, 2.353, 17.419], [10.114, 7.369, 22.78], [6.48, 4.155, 18.008], [4.85, 5.539, 19.554], [6.612, 2.116, 22.776], [8.366, 4.703, 21.683], [4.864, 6.07, 23.16], [10.028, -0.289, 17.518], [5.042, 5.457, 16.097], [10.182, 4.91, 17.645], [1.47, 2.165, 19.044], [8.197, 0.295, 12.993], [8.082, 5.255, 16.306], [5.552, 2.467, 11.754], [4.89, 7.464, 16.401], [4.432, 9.155, 15.304], [1.365, 8.823, 17.745], [0.235, 8.935, 14.057], [5.036, 10.125, 13.478], [0.414, 1.27, 14.94], [7.213, 10.31, 17.351], [9.935, 7.589, 17.328], [8.347, 7.337, 19.437], [1.755, 9.133, 15.438], [5.074, 5.027, 12.444], [6.665, 5.195, 14.712], [1.988, 2.615, 14.606], [3.303, 7.627, 17.727], [9.942, 5.667, 15.502]]}, "notes_on_the_results": {"known_limit": "Where our DFT code holds a lanthanide's 4f shell in the core, it uses pslibrary's PAW files with an added f projector. That projector was set by agreement with VASP, so a repeat in VASP isn't wholly independent. "}, "run_times": ["melt and quench of 2 cells with the learned potential PET-MAD, 64 runs (164 atoms): 1,989 to 6,169 s each on 4 vCPUs (AMD EPYC, Intel Xeon).", "r²SCAN relaxation in our DFT code, 128 runs (164 atoms): 141 to 1,187 s each on 16 vCPUs (AMD EPYC, Intel Xeon).", "HSE06 single point in our DFT code, 4 runs (164 atoms): 423 to 1,317 s each on 16 vCPUs (AMD EPYC, Intel Xeon)."]}